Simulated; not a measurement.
{"material": "amorphous Al₅₃Ti₄₇ oxide", "family": "amorphous high-κ oxides", "design": {"base": "Al", "second": "Ti", "second_percent": 47, "third": null, "third_percent": 0, "fourth": null, "fourth_percent": 0, "nitrogen": 0}, "nominal_atomic_percent": {"Al": 19.38, "O": 63.44, "Ti": 17.18}, "method": "One cell of this glass, which learned potentials quenched from the melt and DFT then relaxed. One cell's values scatter about the glass's. Springs kept the hot anions from pairing. So fast a quench leaves more disorder than a real glass has, and the composition may really crystallise or unmix. VASP then calculated the cells in r²SCAN+rVV10 at one k-point, without spin. A cell counts as relaxed if no force is over 0.15 eV/Å. A learned potential proposes how the ions follow a strain or a field, and directions in which it slides are pinned. That can leave one cell's modulus a fifth too high. The moduli are Voigt's averages, an upper bound. Neighbours are counted within 1.32 times the cation's usual distance to its three nearest anions, and their means are over the cations. The mean bond length averages each kind of bond's median. The formation energy is from the elements' crystals and molecules, whose runs had their own cutoff and k-meshes, with no correction. The electrons' responses are plain r²SCAN's. The spectrum is of independent electrons on a finer mesh, with the empty bands raised by HSE06's shift. Tauc's line is fitted where α is 30,000 to 200,000 per cm, and no gap is given where it ends well below the cells' lowest transitions. The index is at 633 nm, from ε∞ in a finite field, with that spectrum's dispersion.", "check_against_measurements": {"summary": "Against measurements on dense films and bulk glasses of oxides and oxynitrides, this method's mean error, and its root-mean-square error in a change, were: density 1% low and 5% (45 cases); Young's modulus 18% low and 21% (29 cases); index 1% high and 3% (34 cases); dielectric constant κ 3% low and 37% (76 cases); Tauc gap 13% low and 23% (31 cases, and 1 with no value). Over amorphous materials of all sorts, they were 1% high and 2% for 50 bond lengths, and 1% high and 13% for 53 coordination numbers. No formation energy or thermal conductivity was compared.", "properties": {"density": {"bar": "met", "least_change_taken_as_resolved": "12%"}, "Young's modulus": {"bar": "missed, with an error in a change of 21% (23% among films), against a bar of 11% and 64% for predicting no change", "least_change_taken_as_resolved": "26%"}, "refractive index": {"bar": "missed, with an error in a change of 4.1% among films, against a bar of 3.5% and 19% for predicting no change", "least_change_taken_as_resolved": "7%"}, "dielectric constant κ": {"bar": "missed, with an error in a change of 37% (45% among films), against a bar of 15% and 90% for predicting no change", "least_change_taken_as_resolved": "57%"}, "Tauc gap": {"bar": "missed, with an error in a change of 23%, against a bar of 9% and 39% for predicting no change", "least_change_taken_as_resolved": "26%"}, "mean bond length": {"bar": "missed, with an error in a change of 2.7% among films, against a bar of 2% and 22% for predicting no change", "least_change_taken_as_resolved": "4%"}, "mean coordination number": {"bar": "missed, with an error in a change of 13% (15% among films), against a bar of 10% and 69% for predicting no change", "least_change_taken_as_resolved": "17%"}}}, "atoms_in_the_cell": {"Al": 20, "O": 64, "Ti": 17}, "density_g_per_cm3": 3.533, "youngs_modulus_gpa": 150.326, "mean_coordination": 5.135, "mean_bond_length_angstrom": 1.874, "formation_energy_ev_per_atom": -3.253, "static_dielectric_constant": 17.923, "refractive_index": 2.04, "tauc_gap_ev": 4.279, "bulk_modulus_gpa": 131.344, "shear_modulus_gpa": 57.409, "electronic_dielectric_constant": 3.984, "hse06_gap_between_levels_at_gamma_ev": 4.343, "failures": [], "structure_from_the_learned_potential": {"cubic_cell_side_angstrom": 10.368, "positions_angstrom": {"Al": [[1.127, 6.76, 10.348], [7.571, 9.101, 3.634], [0.705, 9.217, 5.76], [9.411, 1.999, 2.076], [5.95, 7.708, 1.137], [5.597, 9.224, 9.294], [10.271, 7.849, 7.825], [8.665, 5.662, 1.577], [9.68, 5.019, 8.956], [7.491, 3.429, 0.226], [0.162, 9.823, 3.164], [3.048, 8.703, 10.157], [2.171, 1.102, 1.586], [6.91, 10.2, 6.708], [9.317, 6.713, 4.785], [6.152, 7.132, 5.214], [1.313, 1.834, 4.792], [3.775, 8.047, 6.976], [1.262, 3.978, 0.9], [0.417, 4.704, 3.449]], "O": [[4.73, 8.181, 5.425], [2.319, 0.704, 8.451], [5.935, 0.65, 9.202], [4.041, 1.286, 1.213], [6.157, 8.975, 2.586], [8.194, 1.838, 0.782], [0.846, 5.071, 9.938], [7.348, 10.218, 4.998], [5.727, 3.258, 10.33], [10.026, 7.024, 0.892], [0.762, 5.9, 4.958], [3.291, 6.737, 3.462], [9.84, 7.962, 6.008], [10.257, 3.525, 2.028], [3.788, 6.289, 7.209], [2.007, 10.01, 0.413], [1.088, 8.495, 3.846], [10.055, 1.499, 9.084], [8.822, 5.249, 5.695], [8.356, 1.754, 3.451], [9.619, 9.928, 10.327], [5.255, 1.077, 3.698], [6.64, 6.335, 6.685], [9.405, 5.829, 3.182], [0.185, 6.081, 7.711], [3.833, 4.073, 5.24], [0.412, 0.833, 2.119], [1.234, 8.097, 9.193], [3.282, 4.606, 0.281], [1.975, 2.458, 0.455], [8.814, 4.629, 0.089], [7.251, 9.406, 0.02], [2.686, 7.175, 0.693], [2.355, 8.594, 6.051], [5.991, 7.328, 9.649], [0.572, 3.45, 4.713], [4.688, 9.016, 0.596], [8.035, 2.628, 6.084], [1.702, 5.064, 2.27], [3.932, 2.802, 8.464], [0.373, 0.293, 4.735], [7.617, 7.112, 1.348], [7.621, 2.588, 8.827], [9.624, 3.806, 7.639], [5.183, 6.173, 1.662], [2.963, 1.668, 5.679], [8.813, 7.796, 8.901], [3.932, 8.805, 8.576], [8.258, 0.363, 7.717], [7.377, 4.338, 1.899], [5.858, 1.262, 6.635], [3.314, 9.638, 2.987], [4.197, 3.875, 2.563], [0.64, 1.849, 6.636], [5.891, 5.831, 4.153], [2.081, 4.028, 7.176], [7.727, 7.635, 4.54], [6.393, 8.813, 7.618], [5.793, 3.955, 7.209], [8.982, 9.215, 2.571], [0.334, 9.614, 7.523], [6.053, 3.268, 4.204], [7.94, 5.395, 8.41], [2.435, 1.931, 3.289]], "Ti": [[5.841, 2.232, 8.2], [7.632, 4.512, 6.825], [0.517, 4.763, 6.315], [4.8, 10.327, 2.29], [2.955, 8.265, 4.195], [0.838, 10.314, 9.189], [7.17, 7.126, 8.317], [8.08, 0.63, 9.662], [8.835, 8.427, 0.659], [2.399, 2.086, 7.341], [3.971, 4.57, 6.959], [5.893, 4.674, 2.896], [3.948, 2.97, 0.103], [4.066, 2.67, 4.053], [9.359, 1.953, 7.42], [7.078, 1.817, 4.645], [3.387, 5.816, 1.824]]}}, "structure_relaxed_by_dft": {"cubic_cell_side_angstrom": 10.377, "positions_angstrom": {"Al": [[1.128, 6.772, 10.366], [7.571, 9.12, 3.643], [0.709, 9.213, 5.75], [9.414, 1.984, 2.078], [5.95, 7.71, 1.142], [5.605, 9.234, 9.305], [10.28, 7.856, 7.823], [8.665, 5.671, 1.575], [9.69, 5.032, 8.963], [7.5, 3.434, 0.223], [0.164, 9.826, 3.162], [3.057, 8.702, 10.174], [2.173, 1.101, 1.582], [6.907, 10.219, 6.724], [9.321, 6.72, 4.778], [6.159, 7.132, 5.218], [1.317, 1.833, 4.797], [3.785, 8.059, 6.984], [1.236, 3.98, 0.903], [0.409, 4.7, 3.449]], "O": [[4.734, 8.179, 5.428], [2.299, 0.741, 8.485], [5.97, 0.648, 9.198], [4.042, 1.28, 1.211], [6.16, 8.984, 2.589], [8.21, 1.842, 0.77], [0.849, 5.082, 9.948], [7.348, 10.233, 5.012], [5.738, 3.251, 10.323], [10.024, 7.031, 0.892], [0.759, 5.901, 4.953], [3.292, 6.723, 3.474], [9.851, 7.961, 6.007], [10.255, 3.514, 2.033], [3.786, 6.302, 7.218], [2.016, 10.013, 0.418], [1.087, 8.495, 3.855], [10.047, 1.492, 9.093], [8.846, 5.26, 5.707], [8.354, 1.75, 3.447], [9.627, 9.928, 10.326], [5.248, 1.077, 3.703], [6.648, 6.336, 6.689], [9.403, 5.823, 3.183], [0.19, 6.09, 7.718], [3.846, 4.078, 5.256], [0.412, 0.826, 2.109], [1.233, 8.113, 9.207], [3.303, 4.612, 0.272], [1.986, 2.475, 0.468], [8.821, 4.639, 0.085], [7.26, 9.404, 0.009], [2.689, 7.177, 0.7], [2.363, 8.607, 6.056], [5.985, 7.328, 9.655], [0.594, 3.455, 4.713], [4.698, 9.023, 0.596], [8.058, 2.643, 6.086], [1.684, 5.074, 2.258], [3.943, 2.817, 8.462], [0.384, 0.293, 4.731], [7.62, 7.117, 1.343], [7.633, 2.605, 8.826], [9.653, 3.807, 7.658], [5.181, 6.182, 1.671], [2.964, 1.682, 5.684], [8.82, 7.797, 8.896], [3.932, 8.82, 8.586], [8.269, 0.365, 7.724], [7.374, 4.341, 1.892], [5.872, 1.283, 6.643], [3.317, 9.623, 2.992], [4.186, 3.889, 2.58], [0.645, 1.852, 6.641], [5.9, 5.831, 4.158], [2.087, 4.033, 7.19], [7.73, 7.643, 4.539], [6.396, 8.822, 7.627], [5.806, 3.964, 7.214], [8.983, 9.231, 2.578], [0.347, 9.618, 7.521], [6.051, 3.262, 4.203], [7.958, 5.405, 8.408], [2.439, 1.913, 3.292]], "Ti": [[5.848, 2.254, 8.217], [7.64, 4.523, 6.826], [0.519, 4.775, 6.318], [4.8, 10.332, 2.303], [2.96, 8.257, 4.206], [0.835, 10.294, 9.203], [7.171, 7.134, 8.324], [8.088, 0.637, 9.654], [8.832, 8.437, 0.659], [2.399, 2.098, 7.352], [3.977, 4.576, 6.977], [5.892, 4.676, 2.896], [3.941, 2.976, 0.095], [4.064, 2.665, 4.071], [9.374, 1.965, 7.429], [7.087, 1.825, 4.662], [3.388, 5.805, 1.836]]}}, "run_times": ["melt and quench on the learned potential PET-MAD-S 1.6 (with VASP's single points, to correct its pressure), 6 runs (96 to 104 atoms): 3,215 to 8,626 s each on 4 vCPUs (AMD EPYC, Intel Xeon).", "r²SCAN+rVV10 relaxation in VASP, 6 runs (96 to 104 atoms): 420 to 1,462 s each on 16 vCPUs (AMD EPYC, Intel Xeon).", "r²SCAN response to a field in VASP, 4 runs (101 to 104 atoms): 1,082 to 2,287 s each on 16 vCPUs (AMD EPYC).", "r²SCAN+rVV10 force constants in VASP, 4 runs (101 to 104 atoms): 556 to 1,170 s each on 16 vCPUs (AMD EPYC).", "r²SCAN+rVV10 elastic constants in VASP, 6 runs (96 to 104 atoms): 766 to 1,223 s each on 16 vCPUs (AMD EPYC, Intel Xeon).", "HSE06 levels in VASP, 4 runs (101 to 104 atoms): 155 to 272 s each on 16 vCPUs (AMD EPYC, Intel Xeon).", "r²SCAN optical spectrum in VASP, 4 runs (101 to 104 atoms): 462 to 863 s each on 16 vCPUs (AMD EPYC, Intel Xeon)."]}